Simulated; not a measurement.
{"formula": "C10H12CoN2O8S2", "space_group": "C2/c", "property": "orbital make-up of the electronic states", "method": {"name": "r²SCAN+rVV10, with Löwdin's projections of the states", "program": "our DFT code", "known_error": "In our tests on 61 crystals, our DFT code and VASP agreed within 0.05 eV on a centre and 1 point on a share nine times in ten, but another choice of orbitals often changes a share by 10 to 60% of itself, and typically moves a centre by 0.1 eV, or by 0.3 for an early metal's d and 0.7 for a metal's p."}, "notes": ["Our DFT code projects the states on free atoms' orbitals, made orthogonal by Löwdin's method, and our own script averages over energy, so counts and shares are approximate.", "A shell's centre is the mean energy of the middle 80% of its filled states, over all its element's atoms, and its marks are the means around their 10% and 90% points. Its count includes its share of the bonds, so a formally empty shell has one too.", "What a shell has below the lowest energy that is counted, as in the 2s bands of N, O and F, is left out, so its count can be short.", "Energies are from the valence-band top, and states are counted down to −12 eV. A shell may have gaps between its marks, so its centre is a mean and needn't be a level. Weight in a distant band can pull a mark far out, and the centre too.", "The shares of the highest filled and the lowest empty state are means over any states that are degenerate with them. Those within 0.3 eV can differ, since a flatter band nearby can outweigh that state.", "The rest of the states lies in shells that aren't named, such as most elements' outer s, or in no orbital, as between the atoms. Most metals' empty p shells aren't projected on, so their neighbours' counts and shares take in part of that weight.", "The remaining notes are on the crystal's structure and ground state.", "Without a U, the gap in r²SCAN+rVV10 of a compound with moments on an open d shell can be several times too narrow.", "r²SCAN+rVV10 can choose the wrong magnetic order, or give one to a crystal that really has none."], "caution": "The crystal's structure or ground state is in some doubt; see the notes after the results.", "structure": {"cell": {"a": 13.412, "b": 7.043, "c": 15.762, "beta": 107.84}, "sites": [["N", "8f", 0.0583, 0.1632, 0.3913], ["H", "8f", 0.038, 0.3548, 0.0731], ["H", "8f", 0.0459, 0.3128, 0.5903], ["H", "8f", 0.1054, 0.4765, 0.7757], ["H", "8f", 0.1512, 0.402, 0.2093], ["H", "8f", 0.2012, 0.0984, 0.6428], ["H", "8f", 0.2593, 0.0807, 0.0296], ["Co", "4e", 0, 0.1931, 0.25], ["C", "8f", 0.0278, 0.2599, 0.4524], ["C", "8f", 0.0758, 0.2376, 0.5433], ["C", "8f", 0.1376, 0.0413, 0.421], ["C", "8f", 0.1614, 0.1167, 0.5725], ["C", "8f", 0.1934, 0.0156, 0.5099], ["O", "8f", 0.099, 0.4061, 0.2411], ["O", "8f", 0.1165, 0.0084, 0.7535], ["O", "8f", 0.1119, 0.2864, 0.8456], ["O", "8f", 0.2231, 0.3762, 0.1381], ["S", "8f", 0.1635, 0.1072, 0.8388]], "relaxed_in": "r²SCAN+rVV10", "starting_structure": "a measured one from the Crystallography Open Database"}, "values": {"filled_shells": {"N 2p": {"electrons_per_atom": 3.3, "centre_eV": -5.24, "lower_mark_eV": -9.2, "upper_mark_eV": -2.7}, "H 1s": {"electrons_per_atom": 0.5, "centre_eV": -7.07, "lower_mark_eV": -9.7, "upper_mark_eV": -4.2}, "Co 3d": {"electrons_per_atom": 7.2, "centre_eV": -1.86, "lower_mark_eV": -5.2, "upper_mark_eV": -0.1}, "C 2p": {"electrons_per_atom": 2.6, "centre_eV": -5.51, "lower_mark_eV": -9.0, "upper_mark_eV": -2.4}, "O 2p": {"electrons_per_atom": 4.9, "centre_eV": -4.81, "lower_mark_eV": -8.7, "upper_mark_eV": -2.4}, "S 3p": {"electrons_per_atom": 1.3, "centre_eV": -7.76, "lower_mark_eV": -9.4, "upper_mark_eV": -5.1}}, "shares_within_0.3_eV_of_the_valence_band_top_percent": {"Co 3d": 91, "O 2p": 5, "C 2p": 2, "N 2p": 1, "the rest": 1}, "shares_within_0.3_eV_of_the_conduction_band_bottom_percent": {"Co 3d": 83, "C 2p": 9, "O 2p": 4, "N 2p": 2, "the rest": 1}, "shares_of_the_highest_filled_state_percent": {"Co 3d": 88, "O 2p": 7, "C 2p": 3, "N 2p": 1, "the rest": 1}, "shares_of_the_lowest_empty_state_percent": {"Co 3d": 79, "C 2p": 12, "O 2p": 4, "N 2p": 3, "S 3p": 1, "the rest": 1}, "other_spins_edge_below_the_valence_band_top_eV": 0.6, "other_spins_edge_above_the_conduction_band_bottom_eV": 0.62, "top_and_bottom_have_opposite_spins": false}, "ground_state": {"method": "r²SCAN+rVV10", "program": "our DFT code", "energy_above_hull_meV_per_atom": 225, "magnetic_order": "ferromagnetic", "kind_of_order_is_decided_in_this_method": false}, "notes_on_the_results": {"notes": ["The remaining notes are on the crystal's structure and ground state.", "Its volume ends 5% smaller than in the measured structure from which it began. The calculation leaves out thermal and zero-point expansion.", "The magnetic order is undecided, since the lowest states are too close to rank with confidence. The spins lie 7.0 Å or more apart and hardly couple, so they would be paramagnetic at all but the lowest temperatures."]}, "run_times": {"this_property": ["Our DFT code, r²SCAN+rVV10 single point with density of states (70 atoms, 4×4×4 k-mesh, 9×9×9 k-mesh for the density of states, spin-polarised): 14 min on 16 vCPUs (Intel Xeon)."]}}